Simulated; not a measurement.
{"material": "amorphous Sb₃₄Te₃₉Se₂₇", "family": "infrared chalcogenide glasses", "design": {"base": "Sb", "second": "Se", "second_percent": 27, "third": "Te", "third_percent": 39, "fourth": null, "fourth_percent": 0}, "nominal_atomic_percent": {"Sb": 34.0, "Se": 27.0, "Te": 39.0}, "method": "One cell of this glass, which learned potentials quenched from the melt and DFT then relaxed. One cell's values scatter about the glass's. The melts were cooled under a load, which was chosen to bring six trial glasses near their measured densities. So fast a quench leaves more disorder than a real glass has, and the composition may really crystallise or unmix. VASP then calculated the cells in r²SCAN+rVV10 at one k-point, without spin. A cell counts as relaxed if no force is over 0.15 eV/Å. A learned potential proposes how the ions follow a strain or a field, and directions in which it slides are pinned. That can leave one cell's modulus a fifth too high. The moduli are Voigt's averages, an upper bound. Neighbours are counted within 0.4 Å of the sum of their covalent radii but not across four-membered rings, and their means are over the atoms. The mean bond length averages each kind of bond's median. The formation energy is from the elements' crystals and molecules, whose runs had their own cutoff and k-meshes, with no correction. The electrons' responses are plain r²SCAN's. The spectrum is of independent electrons on a finer mesh, with the empty bands raised by HSE06's shift. Tauc's line is fitted where α is 100,000 to 400,000 per cm. The index is at 1550 nm, from that spectrum alone. The index leaves out the defects' absorption, below the Tauc gap or under 0.25 eV in r²SCAN. A nearly gapless cell's index can be a fifth from the others'.", "check_against_measurements": {"summary": "Against measurements on chalcogenide films and glasses, this method's mean error, and its root-mean-square error in a change, were: density 3% low and 4% (32 cases, and 1 with no value); Young's modulus 14% low and 20% (32 cases); index 7% high and 11% (18 cases); dielectric constant κ 4% high and 24% (8 cases, and 2 with no value); Tauc gap 22% low and 29% (27 cases). Over amorphous materials of all sorts, they were 1% high and 2% for 50 bond lengths, and 1% high and 13% for 53 coordination numbers. Between like materials the Tauc gap did no better than predicting no change. There were too few cases to judge dielectric constant κ. No formation energy or thermal conductivity was compared.", "properties": {"density": {"bar": "met", "least_change_taken_as_resolved": "10%"}, "Young's modulus": {"bar": "missed, with an error in a change of 20%, against a bar of 13% and 44% for predicting no change", "least_change_taken_as_resolved": "22%"}, "refractive index": {"bar": "missed, with an error in a change of 11%, against a bar of 3.5% and 22% for predicting no change", "least_change_taken_as_resolved": "13%"}, "mean bond length": {"bar": "missed, with an error in a change of 2.7% among films, against a bar of 2% and 22% for predicting no change", "least_change_taken_as_resolved": "4%"}, "mean coordination number": {"bar": "missed, with an error in a change of 13% (15% among films), against a bar of 10% and 69% for predicting no change", "least_change_taken_as_resolved": "17%"}}, "failed": {"Tauc gap, between like materials": "an error in a change of 29%, against a bar of 9% and 24% for predicting no change"}}, "atoms_in_the_cell": {"Sb": 34, "Se": 27, "Te": 39}, "density_g_per_cm3": 5.538, "youngs_modulus_gpa": 20.774, "mean_coordination": 2.54, "mean_bond_length_angstrom": 2.768, "formation_energy_ev_per_atom": -0.064, "refractive_index": 4.262, "tauc_gap_ev": 0.882, "bulk_modulus_gpa": 15.849, "shear_modulus_gpa": 8.105, "hse06_gap_between_levels_at_gamma_ev": 0.346, "failures": ["It gave no response to a field. Its gap in r²SCAN is under 0.25 eV, which is too narrow for a finite field."], "structure_from_the_learned_potential": {"cubic_cell_side_angstrom": 14.84, "positions_angstrom": {"Sb": [[0.721, 13.667, 3.802], [0.917, 13.889, 14.775], [3.467, 10.627, 0.373], [5.226, 3.734, 8.969], [13.482, 12.795, 7.093], [5.047, 7.443, 2.694], [7.704, 7.582, 13.953], [2.873, 5.99, 6.174], [7.766, 10.422, 10.382], [10.476, 2.485, 14.343], [13.636, 10.419, 14.456], [1.304, 6.851, 13.206], [3.335, 8.452, 9.017], [7.393, 0.661, 2.415], [7.127, 13.316, 5.68], [6.496, 2.546, 5.602], [4.199, 2.277, 12.244], [14.028, 10.316, 10.525], [6.015, 13.713, 9.781], [13.97, 1.853, 1.314], [1.212, 5.289, 2.217], [9.749, 6.246, 9.9], [7.499, 11.636, 1.666], [2.401, 11.843, 11.306], [7.358, 4.8, 1.823], [11.991, 13.748, 0.114], [1.482, 9.084, 3.528], [12.878, 4.108, 10.741], [2.271, 2.379, 5.334], [11.024, 8.61, 6.259], [11.535, 12.273, 3.905], [9.135, 11.616, 6.993], [8.362, 5.775, 5.51], [11.432, 3.657, 6.994]], "Se": [[8.866, 13.742, 3.672], [8.795, 7.831, 7.429], [6.039, 10.814, 3.726], [12.278, 11.489, 8.949], [4.066, 2.007, 7.368], [6.762, 2.546, 0.204], [0.418, 11.689, 1.306], [1.58, 6.676, 8.387], [2.508, 7.924, 1.441], [14.802, 3.239, 3.395], [5.521, 11.584, 11.255], [11.845, 3.293, 1.608], [8.614, 12.777, 9.464], [14.72, 12.538, 11.822], [5.359, 0.759, 4.088], [11.239, 11.507, 1.219], [6.11, 13.67, 1.031], [7.726, 7.25, 3.37], [12.546, 5.527, 8.444], [2.04, 0.229, 2.002], [10.695, 4.932, 11.959], [5.614, 6.286, 0.051], [0.941, 9.434, 13.208], [1.765, 14.75, 5.943], [11.103, 13.627, 6.429], [6.004, 10.173, 0.015], [9.77, 0.16, 0.518]], "Te": [[5.476, 6.155, 7.609], [3.709, 8.098, 11.748], [8.874, 3.909, 8.179], [14.255, 6.703, 11.167], [3.464, 13.209, 13.78], [4.439, 4.777, 3.407], [3.71, 8.569, 5.332], [11.156, 13.251, 12.28], [13.071, 0.132, 3.661], [7.187, 6.916, 11.111], [0.786, 3.372, 14.007], [10.806, 9.02, 10.508], [2.804, 14.256, 9.884], [9.577, 5.826, 0.265], [1.336, 10.639, 8.673], [8.984, 11.716, 13.043], [7.042, 14.476, 12.498], [13.643, 10.687, 5.047], [11.384, 1.721, 9.192], [0.782, 2.544, 9.332], [7.894, 0.7, 7.263], [8.443, 1.784, 11.567], [0.253, 6.658, 4.504], [8.895, 3.15, 3.902], [6.605, 9.981, 7.604], [9.581, 10.047, 4.308], [10.536, 9.249, 13.2], [6.955, 3.836, 12.799], [13.771, 0.37, 9.289], [0.206, 3.639, 6.822], [12.75, 1.554, 12.957], [13.865, 6.211, 0.429], [4.811, 12.133, 7.479], [3.492, 3.166, 14.815], [11.11, 6.141, 4.809], [1.6, 0.976, 11.964], [13.206, 8.555, 1.715], [3.124, 4.418, 10.704], [3.729, 11.674, 3.062]]}}, "structure_relaxed_by_dft": {"cubic_cell_side_angstrom": 14.997, "positions_angstrom": {"Sb": [[0.754, 13.797, 3.903], [0.955, 13.996, 14.996], [3.524, 10.758, 0.459], [5.268, 3.796, 9.117], [13.517, 12.765, 7.263], [5.201, 7.674, 2.648], [7.821, 7.721, 14.127], [2.937, 6.129, 6.32], [7.781, 10.624, 10.4], [10.546, 2.366, 14.597], [13.867, 10.53, 14.635], [1.203, 6.89, 13.248], [3.384, 8.68, 9.074], [7.536, 0.692, 2.402], [7.257, 13.592, 5.793], [6.528, 2.614, 5.606], [4.003, 2.299, 12.435], [14.29, 10.506, 10.682], [6.194, 14.09, 9.924], [14.14, 1.784, 1.394], [1.283, 5.364, 2.249], [9.548, 6.2, 9.987], [7.574, 11.854, 1.719], [2.53, 12.042, 11.515], [7.31, 4.84, 1.904], [12.094, 13.84, 0.246], [1.644, 9.202, 3.652], [13.018, 4.222, 10.798], [2.303, 2.361, 5.374], [11.062, 8.563, 6.288], [11.592, 12.361, 3.959], [9.213, 11.745, 7.043], [8.418, 5.797, 5.477], [11.594, 3.458, 7.108]], "Se": [[8.967, 13.914, 3.758], [8.786, 7.843, 7.374], [6.146, 11.124, 3.841], [12.366, 11.639, 9.284], [4.16, 2.105, 7.421], [6.356, 2.599, 0.244], [0.483, 11.786, 1.365], [1.622, 6.87, 8.472], [2.62, 8.039, 1.518], [14.973, 3.316, 3.375], [5.713, 11.915, 11.354], [12.002, 3.243, 1.593], [8.735, 12.928, 9.544], [14.995, 12.664, 12.051], [5.474, 0.762, 4.13], [11.379, 11.581, 1.359], [6.178, 13.867, 1.057], [7.988, 7.206, 3.153], [12.609, 5.43, 8.471], [2.003, 0.239, 2.087], [10.705, 4.904, 11.911], [5.675, 6.555, 0.109], [0.993, 9.493, 13.418], [1.78, 14.919, 6.034], [11.182, 13.715, 6.623], [6.07, 10.293, 0.14], [9.761, 0.043, 0.532]], "Te": [[5.507, 6.263, 7.834], [3.788, 8.348, 11.809], [8.968, 3.812, 8.174], [14.164, 6.926, 11.32], [3.526, 13.386, 14.015], [4.625, 5.013, 3.488], [3.821, 8.705, 5.45], [11.291, 13.235, 12.607], [13.22, 0.052, 3.805], [7.088, 6.98, 11.358], [0.497, 3.363, 14.102], [10.92, 8.741, 9.941], [2.931, 14.482, 10.103], [9.437, 5.561, 14.973], [1.394, 10.895, 8.794], [9.69, 11.016, 13.163], [7.196, 14.853, 12.551], [13.723, 10.8, 5.137], [11.564, 1.734, 9.431], [0.788, 2.639, 9.371], [8.144, 0.923, 7.282], [8.497, 2.131, 11.844], [0.311, 6.756, 4.509], [8.933, 3.195, 3.846], [6.567, 10.191, 7.67], [9.658, 10.094, 4.364], [11.468, 8.855, 12.626], [6.874, 4.002, 13.205], [13.995, 0.444, 9.262], [0.26, 3.68, 6.83], [12.604, 1.339, 13.014], [14.112, 6.238, 0.39], [4.852, 12.365, 7.475], [3.211, 3.432, 14.91], [11.19, 6.077, 4.876], [1.468, 1.039, 12.102], [13.308, 8.592, 1.638], [3.177, 4.509, 10.832], [3.791, 11.855, 3.144]]}}, "run_times": ["melt and quench on a learned NEP in LAMMPS, and an anneal on PET-MAD-S 1.6, 6 runs (100 atoms): 830 to 1,445 s each on 4 vCPUs (AMD EPYC, Intel Xeon).", "r²SCAN+rVV10 relaxation in VASP, 6 runs (100 atoms): 852 to 2,481 s each on 16 vCPUs (AMD EPYC, Intel Xeon).", "r²SCAN response to a field in VASP, with no result, 3 runs: 73 to 109 s each on 16 vCPUs (AMD EPYC, Intel Xeon).", "r²SCAN+rVV10 elastic constants in VASP, 6 runs (100 atoms): 946 to 1,851 s each on 16 vCPUs (AMD EPYC, Intel Xeon).", "HSE06 levels in VASP, 4 runs (100 atoms): 194 to 401 s each on 16 vCPUs (AMD EPYC, Intel Xeon).", "r²SCAN optical spectrum in VASP, 4 runs (100 atoms): 566 to 956 s each on 16 vCPUs (AMD EPYC).", "r²SCAN response to a field in VASP (100 atoms): 3,310 s on 16 vCPUs (AMD EPYC).", "r²SCAN+rVV10 force constants in VASP (100 atoms): 1,406 s on 16 vCPUs (AMD EPYC)."]}